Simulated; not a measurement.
{"formula": "BaHg2(BO3)2", "space_group": "P-1", "property": "effective masses", "method": {"name": "r²SCAN without spin–orbit coupling or phonons, as the bare bands' conductivity masses, averaged over each edge's carriers at 300 K", "program": "The DFT code and BoltzTraP2 26.3.1", "known_error": "In our tests against HSE06 with spin–orbit coupling, r²SCAN's mean masses were 8% off for the electrons of 12 semiconductors and 13% off for the holes of nine, which were mostly too light."}, "notes": ["A carrier's mass is the harmonic mean over directions.", "The distance to the next band is the least at one k-point, among the states within 0.1 eV of the edge.", "Coordinates of k are in the reciprocal axes of the conventional cell.", "The remaining notes are on the crystal's structure and ground state.", "The gap in r²SCAN is typically 20 to 30% too narrow, by our tests."], "values": {"electron_mass_mₑ": 0.78, "electron_masses_by_direction_mₑ": {"at 14° from b": 0.58, "at 27° from the normal to the bc plane": 0.83, "at 19° from the normal to the ab plane": 1.1}, "electron_density_of_states_mass_mₑ": 0.79, "effective_density_of_conduction_states_at_300_K_per_cm3": 1.8e+19, "conduction_bottom_at": "Γ", "distance_to_the_next_conduction_band_eV": 2.69, "hole_mass_mₑ": 2.8, "hole_masses_by_direction_mₑ": {"at 8° from b": 1.1, "at 17° from the normal to the bc plane": 7.5, "at 5° from the normal to the ab plane": 26}, "hole_density_of_states_mass_mₑ": 5.5, "effective_density_of_valence_states_at_300_K_per_cm3": 3.2e+20, "valence_top_at": "zone-boundary point k = (0, 0.5, 0)", "distance_to_the_next_valence_band_eV": 0.3}, "structure": {"cell": {"a": 5.097, "b": 5.333, "c": 7.217, "alpha": 72.02, "beta": 70.93, "gamma": 63.23}, "sites": [["Ba", "1a", 0, 0, 0], ["Hg", "2i", 0.2393, 0.1934, 0.4045], ["B", "2i", 0.3931, 0.3829, 0.7205], ["O", "2i", 0.162, 0.3739, 0.6597], ["O", "2i", 0.3568, 0.6214, 0.7697], ["O", "2i", 0.3574, 0.8706, 0.2507]], "relaxed_in": "r²SCAN", "starting_structure": "a calculated one from the Alexandria database"}, "ground_state": {"method": "r²SCAN", "program": "dft", "energy_above_hull_meV_per_atom": 80, "magnetic_order": "none"}, "run_times": {"this_property": ["r²SCAN single point with band energies, 5 runs (11 atoms, 75 k-points): from 12 s (bands at 162 k-points) to 23 s (bands at 320 k-points) on 16 vCPUs (Intel Xeon), summing to 80 s.", "BoltzTraP2, band interpolation and Boltzmann transport (11 atoms, 3 bands, 693 irreducible k-points): 13 s on 4 vCPUs (Intel Xeon).", "Together these used 22 vCPU-minutes."]}}